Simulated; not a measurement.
{"formula": "Cu2MoO4", "space_group": "Fddd", "property": "effective masses", "method": {"name": "r²SCAN without spin–orbit coupling or phonons, as the bare bands' conductivity masses, averaged over each edge's carriers at 300 K", "program": "The DFT code and BoltzTraP2 26.3.1"}, "notes": ["A carrier's mass is the harmonic mean over directions.", "The distance to the next band is the least at one k-point, among the states within 0.1 eV of the edge.", "Coordinates of k are in the reciprocal axes of the conventional cell.", "The remaining notes are on the crystal's structure and ground state.", "r²SCAN binds monovalent Cu in oxides too weakly against divalent Cu and the metal, by about 0.1 eV for each Cu atom in our test against measurement. So it makes Cu₂O unstable against CuO and Cu, though the real one is stable.", "r²SCAN puts Cu's and Ag's filled d levels too high, so such a compound's gap is typically 0.8 to 1.5 eV too narrow, and can close."], "caution": "Some of these results are doubtful; see the notes after them.", "structure": {"origin_choice": 2, "cell": {"a": 4.8, "b": 10.889, "c": 16.942}, "sites": [["Cu", "16g", 0.125, 0.125, 0.4915], ["Mo", "8a", 0.125, 0.125, 0.125], ["O", "32h", 0.093, 0.2829, 0.4374]], "relaxed_in": "r²SCAN", "starting_structure": "a calculated one from the Open Quantum Materials Database"}, "values": {"electron_mass_mₑ": 0.84, "electron_masses_by_direction_mₑ": {"along a": 0.53, "along c": 0.78, "along b": 2.4}, "electron_density_of_states_mass_mₑ": 0.96, "effective_density_of_conduction_states_at_300_K_per_cm3": 2.4e+19, "conduction_bottom_at": "Γ", "distance_to_the_next_conduction_band_eV": 0.63, "hole_mass_mₑ": 6.4, "hole_masses_by_direction_mₑ": {"along c": 5.3, "along b": 6.0, "along a": 9.1}, "hole_density_of_states_mass_mₑ": 15, "effective_density_of_valence_states_at_300_K_per_cm3": 1.4e+21, "valence_top_at": "near k = (0.46, 0.44, 1)", "distance_to_the_next_valence_band_eV": 0.0}, "ground_state": {"method": "r²SCAN", "program": "dft", "energy_above_hull_meV_per_atom": 94, "magnetic_order": "none"}, "notes_on_the_results": {"notes": ["The gap of these bands, 0.97 eV, is well under HSE06's with spin–orbit coupling, 2.03, so their edges may be other states than the real ones, or have other shapes.", "The remaining notes are on the crystal's structure and ground state.", "The crystal's relaxation moved far from the starting structure."], "on_the_method": {"known_error": "We have no test on bands as narrow as its holes', whose masses depend strongly on the functional, and whose real carriers often hop as small polarons."}}, "run_times": {"this_property": ["r²SCAN single point with band energies, 6 runs (14 atoms, 160 k-points): from 12 s (bands at 119 k-points) to 28 s (bands at 320 k-points) on 16 vCPUs, summing to 2.2 min.", "r²SCAN single point with band energies (14 atoms, 160 k-points, bands at 1 k-point): 20 s on 4 vCPUs (Intel Xeon).", "BoltzTraP2, band interpolation and Boltzmann transport (14 atoms, 8 bands, 659 irreducible k-points): 28 s on 4 vCPUs (AMD EPYC).", "Together these used 38 vCPU-minutes."]}}